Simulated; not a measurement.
{"formula": "La4Bi2S9", "space_group": "Pnma", "property": "large polarons", "method": {"name": "r²SCAN+rVV10, by Fröhlich's model and Feynman's solution of it, from the band masses, the Born charges and the vibrations at Γ, with the response to a field in r²SCAN", "program": "dft", "known_error": "In our tests on six simple semiconductors and halides, the electrons' coupling lay within 20% of the value that follows from measurements in five (listed by Devreese, arXiv:cond-mat/0004497) and was half of it in CuCl (whose measured phonon we took from memory), and holes, edges of d or f bands and compounds of Pb, Bi or Po weren't tested."}, "notes": ["Spin–orbit coupling is left out. Where an edge is made of the levels of Bi, other than s levels, it can change that carrier's mass severalfold, and the other values change with the mass.", "Masses are in electron masses, at the polar phonons' energy from each band edge, and α is the Fröhlich coupling. The model leaves out short-range forces, which can trap a carrier whatever its α."], "caution": "Some of these results are doubtful; see the notes after them.", "structure": {"cell": {"a": 28.467, "b": 4.025, "c": 12.907}, "sites": [["La", "4c", 0.0509, 0.25, 0.2444], ["La", "4c", 0.1866, 0.25, 0.1124], ["La", "4c", 0.3075, 0.25, 0.9319], ["La", "4c", 0.3206, 0.25, 0.2674], ["Bi", "4c", 0.0606, 0.25, 0.5742], ["Bi", "4c", 0.4344, 0.25, 0.4445], ["S", "4c", 0.1341, 0.25, 0.9013], ["S", "4c", 0.1453, 0.25, 0.322], ["S", "4c", 0.1574, 0.25, 0.598], ["S", "4c", 0.2558, 0.25, 0.7358], ["S", "4c", 0.2687, 0.25, 0.469], ["S", "4c", 0.3881, 0.25, 0.6286], ["S", "4c", 0.4396, 0.25, 0.2115], ["S", "4c", 0.4602, 0.25, 0.9049], ["S", "4c", 0.4987, 0.25, 0.6119]], "relaxed_in": "r²SCAN+rVV10", "starting_structure": "a calculated one from the Materials Project"}, "values": {"electron_frohlich_coupling": 1.37, "electron_polaron_binding_meV": 46, "electron_polaron_mass_m_e": 0.93, "hole_frohlich_coupling": 1.71, "hole_polaron_binding_meV": 58, "hole_polaron_mass_m_e": 1.5, "mean_longitudinal_polar_phonon_meV": 33}, "ground_state": {"method": "r²SCAN+rVV10", "program": "dft", "energy_above_hull_meV_per_atom": 13, "magnetic_order": "none"}, "notes_on_the_results": {"notes": ["ε∞ is 8.54 and ε₀ is 26.2, and 1/ε∞ − 1/ε₀, as a mean over directions, is 0.0787. The longitudinal polar modes that screen most lie between 33 and 40 meV.", "Electrons, at Γ: the conductivity mass is 0.72, and α uses ⟨√m⟩² = 0.72. Summed over the polar modes, α is 1.37, and with a mean phonon of 33 meV the length √(ħ/2mω) is 12.7 Å. The polaron is bound by 46.1 meV, and its mass is 0.93.", "Holes, at Γ: the conductivity mass is 0.99, and α uses ⟨√m⟩² = 1.1. Summed over the polar modes, α is 1.71, and with a mean phonon of 33 meV the length √(ħ/2mω) is 10.0 Å. The polaron is bound by 58.3 meV, and its mass is 1.5. With the band's anisotropy, the coupling adds to the polaron's mass, to first order, as α = 2.13 would in a round band. By direction and band, the masses run from about 0.60 to 5.2 or more, so one mass stands for them only roughly.", "Each band within 0.12 eV of an edge is calculated out to 0.4 Å⁻¹ from it, and interpolated smoothly between the calculated directions. The conductivity mass is from the carriers' mean squared speed in those bands, by Boltzmann's weights. Their kT is set to two fifths of the phonons' energy, so that a parabolic band's current would be carried at that energy.", "For the coupling and the range of masses, a band is taken as a parabola in each direction, which understates α and the polaron's mass where it flattens further out. Where it doesn't reach the phonons' energy, the parabola is fitted where it comes nearest to that, and is rough. In the coupling, a split-off band counts by its Boltzmann factor at 300 K, or is left out if it's over 0.04 eV away and flat in some direction. A polaron's mass is the conductivity mass times the factor that Feynman's whole solution gives for the ellipsoid that best fits its band.", "With so narrow a calculated gap, ε∞ and a light band's mass can be far off, and the polarons' values with them.", "The remaining notes are on the crystal's structure and ground state.", "Spin–orbit coupling narrows the gap in r²SCAN+rVV10 little, if at all. In our tests on such compounds of Pb, Bi or Po, that gap was typically 20 to 30% narrower than HSE06's, which may itself be too wide."]}, "run_times": {"this_property": ["r²SCAN+rVV10 finite-difference Γ-point phonons with their ground state (60 atoms, 16 k-points): 21 min on 16 vCPUs (AMD EPYC).", "r²SCAN DFPT permittivity and Born charges with their ground state (60 atoms, 16 k-points, further k-points of its own for the field's response): 2.7 min on 16 vCPUs (AMD EPYC).", "r²SCAN+rVV10 single point with band energies (60 atoms, 10 k-points, bands at 56 k-points): 2.4 min on 16 vCPUs (Intel Xeon).", "Together these used 6.8 vCPU-hours."]}}